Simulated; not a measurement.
{"title": "Selective deposition: HfCl₄ [hafnium tetrachloride] on a layer of the inhibitor aniline on bare Ru(0001)", "layer": {"each_molecule_binds_by": "aniline → C₆H₆N* + ½ H₂", "molecules_in_the_full_cell": 3, "molecules_per_nm2": 1.9, "note": "The layer is taken as given here, whether or not it would form and last at a process's temperature."}, "notation": "A star marks what is bound to the surface, and an inhibitor's group is written as its formula in square brackets.", "series": [{"series": "Selective deposition: HfCl₄ [hafnium tetrachloride] on a layer of aniline on each surface", "what_changes": "the surface"}, {"series": "Selective deposition: each precursor on a layer of aniline on bare Ru(0001)", "what_changes": "the precursor"}, {"series": "Selective deposition: HfCl₄ [hafnium tetrachloride] on a layer of each inhibitor on bare Ru(0001)", "what_changes": "the inhibitor"}], "method": {"slab": "The slab was cut from the bulk crystal, with 4 atomic layers. The lowest 2 are held at the bulk's places. Its pattern was then repeated in a wider cell. Learned potentials proposed the layer's packing. For this record DFT relaxed all but the 50 held atoms of the slab's 139 (Ru₁₀₀C₁₈H₁₈N₃), in a periodic cell of 13.49 by 13.49 Å at 120° (1.57 nm²) that is 25 Å high. Those atoms and that height are the full layer's.", "dft": "Plane-wave PAW DFT, with a cutoff of 510 eV (around which the plane waves fade out), a 2×2 mesh of k-points shifted from Γ by 0.5 and 0.5 of a step, Gaussian smearing of 0.2 eV and a dipole correction. Each gas is one molecule in a box, at the same cutoff. Structures were converged on r²SCAN+rVV10's own forces, to 0.05 eV/Å, or at worst 0.1, unless a doubt says otherwise, by our optimiser, in which a learned potential only chooses the next point. Each energy is then a single point with a search for lower electronic states, magnetic ones included. The values in optB88-vdW and rev-vdW-DF2 are such single points on r²SCAN+rVV10's structures, and not those methods' own minima or saddles.", "search": "The structures were proposed by the potential PET-MAD (PET-MAD-S 1.6, learned from r²SCAN without spin), with D3(BJ) added. For binding, the whole precursor was dropped on the layer from up to 32 starts, and the lowest were briefly annealed with the layer. A reaction's own start counts as bound too, unless the potential's way in to it has a hump that would hinder it. A lower start behind such a hump is noted, or listed as a reaction if it binds by over 1.8 eV. Each search's energies count from the lowest, in DFT, of a few forms of the layer alone, among them any lower one that it had itself made. These reactions were searched, unless a note says otherwise: the sort that is fastest on the clean face and up to two others, at the roomiest places that the layer leaves, and the likeliest of a few sorts of attack on the inhibitor. For each, the precursor was lowered into the layer from up to 32 starts, held with its bonds half made, and annealed. The lowest structures were climbed to saddles, or scanned along those bonds. Where the top was low, the precursor was also drawn back out by stages, to look for a higher point on its way in. DFT then converged the best path's top and its products, but didn't follow the path between them. A saddle has a negative curvature in DFT along the reacting bonds, and may have soft unstable motions besides. Where none was reached, the top is a structure that springs held, without the springs' energy, which can lie above or below the true saddle. Where the way in has a top too, the values are for the one whose free energy at 500 K is estimated to be higher, and each rate takes whichever is higher by its own method and temperature. A second learned potential also annealed some of the best structures, and its structure is used where DFT found that clearly lower. A lower pose or path, or another reaction altogether, may exist.", "states": "All of these are r²SCAN+rVV10's, unless a key names another method. An atom's number is its place in the cell, and a bonded neighbour is any atom within about 1.3 times the sum of the covalent radii, which at a saddle can be a mere contact. Energies count from the surface before the step, with any arriving gas far away. The dipole is the whole cell's, and is positive where its positive end is on top. The room above a site is the mean distance to the inhibitors' nearest heavy atom from points 1.5, 3 and 4.5 Å above it, each counted up to 6 Å. Positions are those of the precursor and the atoms that hold it, with the vacuum along +z.", "rates": "Rates are by transition-state theory, from each named method's energies on r²SCAN+rVV10's structures, with a value for each temperature. The spread is the range of the methods' logarithms. rev-vdW-DF2 and optB88-vdW are close kin, so their agreement shows little. Gases are ideal, with their translation, rigid rotation, symmetry number and spin. Vibrations from the clean face are r²SCAN+rVV10's harmonic ones for the same sort of state without the inhibitor, so they leave out any entropy that crowding takes. Estimated vibrations come from a rule of ours, which turns a gas's rigid motions into soft vibrations and is fitted to calculated ones, so their prefactors are only typical ones. On 919 calculated states, most of them outside that fit, it misses the free energy's thermal part by 12% on average (about 13-fold in a rate at 280 °C), and by far more with bulky ligands, so it's shifted to match a like calculated state where there is one. Every site is taken to cover 0.2 nm², to match the calculated one, to ignore its neighbours and to trap each molecule that strikes it while it's empty. Desorption follows from that by detailed balance. “At once” marks a constant over kT/h, about 10¹³ s⁻¹, where this theory fails and no spread is given. A reaction's rate is how fast an unreacted site is converted for good, if that were its only reaction. A product can fall back until its by-product leaves, or until a further step uses it up, which is assumed to take a second. Only the time that a site spends unreacted is counted, so a rate can exceed that step's. The rate includes the wait for a molecule, so it can't exceed the collisions, and methods that all reach that limit may still differ on the barrier. Tunnelling, other conformers and a weakly bound molecule's free gliding are left out, so the spread isn't the whole error. These are single steps on an ideal face, and not rates of growth."}, "known_errors": ["This method's transition states missed our check against measurements: r²SCAN+rVV10 put 18 of 19, mostly of small molecules on silicon and metals, lower against the gas than experiments do, and was off by 0.38 eV on average (76% of their mean size, or 3.7 decades in a rate at 250 °C), and rev-vdW-DF2 by 0.30 eV (59%). A second check judged r²SCAN+rVV10's mean errors by pass marks that we fixed beforehand. Its measurements are mostly of small molecules, and its desorptions mostly of weakly bound ones, near 200 K. The 55 free-energy barriers to desorption from metals were 22% off, mostly too high, which passes, but is no better than guessing one value for all (rev-vdW-DF2 was 30% off, mostly too low, and misses). Without Au and Ag r²SCAN+rVV10's error is 32%, which would miss. The 31 on bare oxides and graphite were 18% off, which passes (rev-vdW-DF2 was 29% off, and misses). The 20 prefactors of desorption were 1.5 decades off, mostly too high, which only just passes, but is no better than guessing one value for all. The 16 free-energy barriers to a first reaction on metals were 26% off, mostly too low, which misses (rev-vdW-DF2 was 26% off, mostly too low, and misses). The 14 free-energy barriers to a layer's decomposition on metals were 51% off, mostly too high, which misses, and is no better than guessing one value for all (rev-vdW-DF2 was 50% off, and misses). The worst was four times too high, in a perfect layer that left its fragments no free site, and 3 more layers gave no value. The 10 chances that a precursor reacts at a collision were 4.2 decades off, too high in 8, which misses, and is no better than guessing one value for all (rev-vdW-DF2 was 4.0 decades off, too high in 8, and misses). About half of those references are our estimates from the dose that saturates a face, whereas the calculation is for its best site. The 12 chances that H₂ or CH₄ reacts at a collision with a metal were 1.6 decades off, too high in 12, which passes (rev-vdW-DF2 was 1.0 decades off, too high in 10, and passes). The 43 full layers' densities were 27% off, which misses. On metals the outcome was right for 42 of 43 molecules that react on heating, and 18 of 27 that leave whole, which misses. Another 5 of its slowest cases hadn't ended. No rate was checked for a precursor of Mo, Ru or Hf, on a native oxide, or for any precursor on a layer.", "The layer is one packing in a small periodic cell, on an ideal slab, and a missing molecule repeats in every cell. A real layer has a range of gaps, and boundaries and dirt, and can spread aside to make room. A co-reactant can also change it, as by hydrolysing a silane's remaining ligands. So these numbers don't say whether a real film grows. No barrier in a layer has been checked against a measurement.", "Forty cases on layers were searched again, from another seed and with twice the effort. In r²SCAN+rVV10, 76 bound states moved by 0.06 eV on average (5% of the binding), and three were lower by 0.2 to 0.9 eV. 126 reactions' tops moved by 0.15 eV (13% of their mean distance from the gas's level): 12 were lower by 0.2 to 1.3 eV, and 14 higher by 0.2 to 1.0. So the fastest rate at 250 °C moved over a hundredfold on 17 of 75 faces. Both searches share their potentials and their rules for sites, and can miss the same path.", "Outside the rates, energies are electronic ones, extrapolated to no smearing, with no zero-point, thermal or entropy terms and no spin–orbit coupling. They hold for this slab and coverage, and the slab's size wasn't varied for this case.", "These are calculated steps on ideal slabs, and no forecast of whether or where a film grows, even where the methods agree. A rule that we built on such steps called 22 of 50 published cases of selective deposition rightly (44%), where always saying “no selectivity” gets 25."], "on_the_full_layer": {"the_layer_alone": {"room_above_the_roomiest_site_Å": 3.2, "work_function_eV": 3.72, "dipole_e_Å": 1.22}, "binding": {"value": {"quantity": "adsorption energy of the whole precursor, which is negative where it binds", "eV": {"r²SCAN+rVV10": -3.33, "optB88-vdW": -2.8, "rev-vdW-DF2": -2.81}, "agreement": "The slab's 3 methods with dispersion agree on the sign, and span 0.53 eV, or 16% of r²SCAN+rVV10's value."}, "held_by": "bonding of its Hf to the face's Ru, bonding of its Hf to an inhibitor's N, bonding of its Cl to the face's Ru and hydrogen bonding of its Cl to an inhibitor's H", "shortest_distances_Å": {"its Hf to the face's Ru": 2.63, "its Hf to an inhibitor's N": 2.17}, "height_of_its_Hf_above_the_undisturbed_layer's_highest_heavy_atom_Å": 0.2, "bader_charge_of_the_bound_molecule_e": -0.35}, "reactions": [{"sort": "scission of its Hf–Cl bond", "equation": "HfCl₄ → HfCl₃* + Cl*", "outcome": "DFT converged a saddle, which in the learned potential leads from the whole precursor to the products. On the way in between the inhibitors, the potential found no hump that lay above both its own top of the reaction and a level 1.1 eV under the gas.", "values": [{"quantity": "energy of the saddle, from the layer and the gas apart", "eV": {"r²SCAN+rVV10": -3.33, "optB88-vdW": -2.78, "rev-vdW-DF2": -2.81}, "agreement": "The slab's 3 methods with dispersion agree on the sign, and span 0.55 eV, or 17% of r²SCAN+rVV10's value."}, {"quantity": "barrier, from the bound precursor to the saddle", "eV": {"r²SCAN+rVV10": 0.0, "optB88-vdW": 0.02, "rev-vdW-DF2": 0.01}, "agreement": "The slab's 3 methods with dispersion span 0.02 eV."}, {"quantity": "that top less the same reaction's on the clean face, each from its own reactants apart, in its own cell and at its own best site, which needn't be the same one", "eV": {"r²SCAN+rVV10": -0.51, "optB88-vdW": -0.54, "rev-vdW-DF2": -0.48}, "agreement": "The slab's 3 methods with dispersion agree on the sign, and span 0.06 eV, or 12% of r²SCAN+rVV10's value."}, {"quantity": "reaction energy with all the products on the surface, from the layer and the gas apart", "eV": {"r²SCAN+rVV10": -3.59, "optB88-vdW": -2.98, "rev-vdW-DF2": -3.04}, "agreement": "The slab's 3 methods with dispersion agree on the sign, and span 0.61 eV, or 17% of r²SCAN+rVV10's value."}], "states": [{"state": "the reaction's top", "energy_eV": -3.33, "lengths_Å": {"Hf140–Cl141": 3.03, "Hf140–Ru97": 3.76, "Cl141–Ru76": 2.6}, "height_of_its_Hf_above_the_undisturbed_layer's_highest_heavy_atom_Å": 0.2, "bonded_neighbours_Å": {"Ru76": "9 Ru at 2.55 to 2.72, Cl141 2.60", "Ru97": "Cl141 2.46, 9 Ru at 2.54 to 2.74", "Hf140": "N101 2.16, Cl144 2.40, Cl143 2.47, Cl142 2.56, Cl141 3.03, Ru77 2.62, Ru78 3.01, Ru98 3.05", "Cl141": "Ru97 2.46, Ru76 2.60, Hf140 3.03"}, "bader_charges_e": {"Ru76": 0.11, "Ru97": 0.11, "Hf140": 2.18, "Cl141": -0.59}, "work_function_eV": 4.34, "dipole_e_Å": 0.66}, {"state": "the products on the surface", "energy_eV": -3.59, "lengths_Å": {"Hf140–Cl141": 3.95, "Hf140–Ru97": 3.79, "Cl141–Ru76": 2.5}, "height_of_its_Hf_above_the_undisturbed_layer's_highest_heavy_atom_Å": 0.2, "bonded_neighbours_Å": {"Ru76": "Cl141 2.50, 9 Ru at 2.56 to 2.72", "Ru97": "9 Ru at 2.56 to 2.75, Cl141 2.58", "Hf140": "N101 2.17, Cl144 2.39, Cl143 2.48, Cl142 2.52, Ru77 2.57, Ru78 2.96, Ru98 3.07", "Cl141": "Ru96 2.45, Ru76 2.50, Ru97 2.58"}, "bader_charges_e": {"Ru76": 0.12, "Ru97": 0.09, "Hf140": 2.12, "Cl141": -0.53}, "work_function_eV": 4.2, "dipole_e_Å": 0.78}], "positions_Å": {"the reaction's top": "Ru76 12.15 0.74 12.29; Ru82 8.12 3.09 12.36; Ru97 10.81 -1.51 12.29; Ru98 8.12 -1.60 12.36; Hf140 8.59 0.34 14.68; Cl141 11.48 -0.55 14.46; Cl142 8.24 2.87 14.86; Cl143 8.34 -2.12 14.81; Cl144 9.43 0.55 16.92"}}], "not_searched": ["No further reaction was searched, since in the learned potential the precursor reacts freely with the face itself."], "note_on_the_rates": "The bound precursor hardly leaves at these temperatures, so its metal is taken up however slowly it then reacts.", "rates": {"celsius": [150, 250, 350], "gas_pressure_Pa": 10, "log10_collisions_with_a_site_per_second": [4.2, 4.1, 4.1], "the_whole_molecule": {"vibrations": "estimated", "entropy_of_adsorption_J_per_mol_K_at_250_C_and_1_bar": -186, "desorption": {"log10_prefactor_per_second_at_250_C": 17.6, "arrhenius_activation_energy_eV_at_250_C": {"r²SCAN+rVV10": 3.27, "rev-vdW-DF2": 2.75, "optB88-vdW": 2.74}, "log10_rate_constant_per_second": {"r²SCAN+rVV10": [-21.3, -13.9, -8.8], "rev-vdW-DF2": [-15.2, -8.9, -4.7], "optB88-vdW": [-15.0, -8.8, -4.6], "spread": [6.3, 5.1, 4.2]}}, "log10_share_of_sites_taken_if_it_did_not_react": {"r²SCAN+rVV10": [0.0, 0.0, 0.0], "rev-vdW-DF2": [0.0, 0.0, 0.0], "optB88-vdW": [0.0, 0.0, 0.0], "spread": [0.0, 0.0, 0.0]}}, "reactions": [{"equation": "HfCl₄ → HfCl₃* + Cl*", "note": "By r²SCAN+rVV10 at 150 °C its product mostly falls back, so its rate rests on the assumed further step, and would be higher if that is quicker.", "vibrations": "from the clean face and estimated", "over_its_transition_state_from_the_bound_molecule": {"log10_prefactor_per_second_at_250_C": 13.1, "arrhenius_activation_energy_eV_at_250_C": {"r²SCAN+rVV10": 0.05, "rev-vdW-DF2": 0.05, "optB88-vdW": 0.06}, "log10_rate_constant_per_second": {"r²SCAN+rVV10": [12.6, 12.7, 12.7], "rev-vdW-DF2": [12.5, 12.6, 12.7], "optB88-vdW": [12.4, 12.5, 12.6], "spread": [0.2, 0.2, 0.1]}}, "log10_reverse_rate_constant_per_second": {"r²SCAN+rVV10": [9.4, 10.0, 10.4], "rev-vdW-DF2": [9.8, 10.3, 10.7], "optB88-vdW": [10.2, 10.6, 10.9], "spread": [0.8, 0.6, 0.5]}, "log10_rate_of_first_reaching_its_product_per_site_per_second": {"r²SCAN+rVV10": [4.2, 4.1, 4.1], "rev-vdW-DF2": [4.2, 4.1, 4.1], "optB88-vdW": [4.2, 4.1, 4.1], "spread": [0.0, 0.0, 0.0]}, "log10_rate_per_site_per_second": {"r²SCAN+rVV10": [3.1, 2.6, 2.3], "rev-vdW-DF2": [2.7, 2.3, 2.0], "optB88-vdW": [2.2, 1.9, 1.7], "spread": [0.9, 0.7, 0.6]}}]}}, "on_the_layer_with_one_molecule_missing": {"the_layer_alone": {"room_above_the_roomiest_site_Å": 4.9, "work_function_eV": 4.07, "dipole_e_Å": 0.94}, "binding": {"origin": "It was proposed on the full layer, and DFT began from that layer's structures less the missing molecule, since the search here had found nothing as low.", "value": {"quantity": "adsorption energy of the whole precursor, which is negative where it binds", "eV": {"r²SCAN+rVV10": -3.45, "optB88-vdW": -2.9, "rev-vdW-DF2": -2.94}, "agreement": "The slab's 3 methods with dispersion agree on the sign, and span 0.55 eV, or 16% of r²SCAN+rVV10's value."}, "held_by": "bonding of its Hf to the face's Ru, bonding of its Hf to an inhibitor's N and bonding of its Cl to the face's Ru", "shortest_distances_Å": {"its Cl to the face's Ru": 2.49, "its Hf to an inhibitor's N": 2.18, "its Hf to the face's Ru": 2.62}, "height_of_its_Hf_above_the_undisturbed_layer's_highest_heavy_atom_Å": 0.2, "bader_charge_of_the_bound_molecule_e": -0.28}, "reactions": [{"sort": "scission of its Hf–Cl bond", "equation": "HfCl₄ → HfCl₃* + Cl*", "outcome": "DFT converged a saddle, which in the learned potential leads from the whole precursor to the products. On the way in between the inhibitors, the potential found no hump that lay above both its own top of the reaction and a level 1.1 eV under the gas.", "values": [{"quantity": "energy of the saddle, from the layer and the gas apart", "eV": {"r²SCAN+rVV10": -2.85, "optB88-vdW": -2.36, "rev-vdW-DF2": -2.35}, "agreement": "The slab's 3 methods with dispersion agree on the sign, and span 0.50 eV, or 18% of r²SCAN+rVV10's value."}, {"quantity": "barrier, from the bound precursor to the saddle", "eV": {"r²SCAN+rVV10": 0.6, "optB88-vdW": 0.54, "rev-vdW-DF2": 0.59}, "agreement": "The slab's 3 methods with dispersion span 0.06 eV, or 10% of r²SCAN+rVV10's value."}, {"quantity": "that top less the same reaction's on the clean face, each from its own reactants apart, in its own cell and at its own best site, which needn't be the same one", "eV": {"r²SCAN+rVV10": -0.03, "optB88-vdW": -0.12, "rev-vdW-DF2": -0.02}, "agreement": "The slab's 3 methods with dispersion agree on the sign, and span 0.10 eV."}, {"quantity": "reaction energy with all the products on the surface, from the layer and the gas apart", "eV": {"r²SCAN+rVV10": -3.0, "optB88-vdW": -2.46, "rev-vdW-DF2": -2.49}, "agreement": "The slab's 3 methods with dispersion agree on the sign, and span 0.54 eV, or 18% of r²SCAN+rVV10's value."}], "states": [{"state": "the reaction's top", "energy_eV": -2.85, "lengths_Å": {"Hf127–Cl129": 3.22, "Cl129–Ru76": 2.43}, "height_of_its_Hf_above_the_undisturbed_layer's_highest_heavy_atom_Å": 0.1, "bonded_neighbours_Å": {"Ru76": "Cl129 2.43, 9 Ru at 2.58 to 2.75, Hf127 3.34", "Hf127": "Cl131 2.37, Cl130 2.43, Cl128 2.46, Ru85 2.48, Ru81 3.00, Ru90 3.29, Ru76 3.34", "Cl129": "Ru76 2.43, Ru96 2.69"}, "bader_charges_e": {"Ru76": 0.07, "Hf127": 2.04, "Cl129": -0.59}, "work_function_eV": 4.34, "dipole_e_Å": 0.68}, {"state": "the products on the surface", "energy_eV": -3.0, "lengths_Å": {"Hf127–Cl129": 4.19, "Cl129–Ru76": 2.45}, "height_of_its_Hf_above_the_undisturbed_layer's_highest_heavy_atom_Å": 0.1, "bonded_neighbours_Å": {"Ru76": "Cl129 2.45, 9 Ru at 2.58 to 2.73", "Hf127": "Cl131 2.36, Cl130 2.42, Cl128 2.44, Ru85 2.51, Ru81 2.89, Ru90 3.02", "Cl129": "Ru76 2.45, Ru96 2.53, Ru97 2.53"}, "bader_charges_e": {"Ru76": 0.07, "Hf127": 2.02, "Cl129": -0.52}, "work_function_eV": 4.3, "dipole_e_Å": 0.71}], "positions_Å": {"the reaction's top": "Ru76 12.14 0.75 12.32; Ru81 10.73 3.09 12.36; Ru85 13.56 3.11 12.29; Ru90 12.15 5.47 12.39; Ru96 13.46 -1.53 12.30; Hf127 12.70 3.11 14.62; Cl128 10.29 2.65 14.81; Cl129 12.82 -0.10 14.48; Cl130 12.35 5.49 14.95; Cl131 14.42 2.71 16.20"}}, {"sort": "the reaction of a pose as DFT relaxed it", "equation": "HfCl₄ → its products* (Hf–Cl parted)", "outcome": "A pose that the learned potential had reached from the gas, with springs keeping the precursor whole, reacted as DFT relaxed it. No barrier before that pose was searched for.", "values": [{"quantity": "reaction energy with all the products on the surface, from the layer and the gas apart", "eV": {"r²SCAN+rVV10": -2.75, "optB88-vdW": -2.33, "rev-vdW-DF2": -2.35}, "agreement": "The slab's 3 methods with dispersion agree on the sign, and span 0.42 eV, or 15% of r²SCAN+rVV10's value."}], "states": [{"state": "the products on the surface", "energy_eV": -2.75, "height_of_its_Hf_above_the_undisturbed_layer's_highest_heavy_atom_Å": 0.4, "bonded_neighbours_Å": {"Hf127": "N101 2.18, Cl129 2.35, Cl128 2.39, Cl130 2.56, Ru82 2.82, Ru77 3.03, Ru78 3.04"}, "bader_charges_e": {"Hf127": 2.25}, "work_function_eV": 4.67, "dipole_e_Å": 0.41}]}], "not_searched": ["No further reaction was searched, since in the learned potential the precursor reacts freely with the face itself."], "note_on_the_rates": "The bound precursor hardly leaves at these temperatures, so its metal is taken up however slowly it then reacts.", "rates": {"celsius": [150, 250, 350], "gas_pressure_Pa": 10, "log10_collisions_with_a_site_per_second": [4.2, 4.1, 4.1], "the_whole_molecule": {"vibrations": "estimated", "entropy_of_adsorption_J_per_mol_K_at_250_C_and_1_bar": -186, "desorption": {"log10_prefactor_per_second_at_250_C": 17.6, "arrhenius_activation_energy_eV_at_250_C": {"r²SCAN+rVV10": 3.38, "rev-vdW-DF2": 2.87, "optB88-vdW": 2.84}, "log10_rate_constant_per_second": {"r²SCAN+rVV10": [-22.7, -15.0, -9.8], "rev-vdW-DF2": [-16.6, -10.1, -5.7], "optB88-vdW": [-16.2, -9.7, -5.4], "spread": [6.5, 5.3, 4.4]}}, "log10_share_of_sites_taken_if_it_did_not_react": {"r²SCAN+rVV10": [0.0, 0.0, 0.0], "rev-vdW-DF2": [0.0, 0.0, 0.0], "optB88-vdW": [0.0, 0.0, 0.0], "spread": [0.0, 0.0, 0.0]}}, "reactions": [{"equation": "HfCl₄ → HfCl₃* + Cl*", "note": "By r²SCAN+rVV10 at 150 °C its product mostly falls back, so its rate rests on the assumed further step, and would be higher if that is quicker, as when its parts move apart on the metal or one of them desorbs.", "vibrations": "from the clean face and estimated", "over_its_transition_state_from_the_bound_molecule": {"log10_prefactor_per_second_at_250_C": 13.1, "arrhenius_activation_energy_eV_at_250_C": {"r²SCAN+rVV10": 0.65, "rev-vdW-DF2": 0.63, "optB88-vdW": 0.58}, "log10_rate_constant_per_second": {"r²SCAN+rVV10": [5.4, 6.9, 7.9], "rev-vdW-DF2": [5.6, 7.0, 8.0], "optB88-vdW": [6.2, 7.5, 8.4], "spread": [0.8, 0.6, 0.5]}}, "log10_reverse_rate_constant_per_second": {"r²SCAN+rVV10": [10.6, 11.0, 11.2], "rev-vdW-DF2": [10.8, 11.1, 11.4], "optB88-vdW": [11.3, 11.6, 11.7], "spread": [0.7, 0.6, 0.5]}, "log10_rate_of_first_reaching_its_product_per_site_per_second": {"r²SCAN+rVV10": [4.1, 4.1, 4.1], "rev-vdW-DF2": [4.1, 4.1, 4.1], "optB88-vdW": [4.2, 4.1, 4.1], "spread": [0.1, 0.0, 0.0]}, "log10_rate_per_site_per_second_if_it_were_the_only_reaction": {"r²SCAN+rVV10": [-5.2, -4.1, -3.3], "rev-vdW-DF2": [-5.2, -4.1, -3.4], "optB88-vdW": [-5.1, -4.0, -3.3], "spread": [0.1, 0.1, 0.1]}}, {"equation": "HfCl₄ → its products* (Hf–Cl parted)", "note": "No barrier was found on the path to its product. By r²SCAN+rVV10 at 150 °C its product mostly falls back, so its rate rests on the assumed further step, and would be higher if that is quicker.", "vibrations": "estimated", "log10_rate_per_site_per_second_if_it_were_the_only_reaction": {"r²SCAN+rVV10": [-8.2, -6.6, -5.4], "rev-vdW-DF2": [-7.0, -5.5, -4.5], "optB88-vdW": [-6.7, -5.3, -4.4], "spread": [1.5, 1.3, 1.0]}}]}}, "run_times": ["annealing of the layer with the learned potential PET-MAD and D3(BJ), 2 runs (126 to 139 atoms): 431 to 497 s each on 16 vCPUs (AMD EPYC).", "search for the precursor's poses on the layer with the learned potential PET-MAD and D3(BJ), 2 runs (131 to 144 atoms): 462 to 576 s each on 16 vCPUs (AMD EPYC).", "search for the precursor's reaction in the layer with the learned potential PET-MAD and D3(BJ), 2 runs (131 to 144 atoms): 1,640 to 2,213 s each on 16 vCPUs (AMD EPYC).", "r²SCAN+rVV10 relaxation of a molecule in the DFT code, with the learned potential PET-MAD choosing the steps (5 atoms): 25 s on 8 vCPUs (AMD EPYC).", "r²SCAN+rVV10 single point of a molecule in the DFT code, with a search for lower electronic states (5 atoms): 30 s on 8 vCPUs (AMD EPYC).", "r²SCAN+rVV10 relaxation, with the learned potential PET-MAD choosing the steps, 12 runs (126 to 144 atoms): 83 to 727 s each on 16 vCPUs (AMD EPYC, Intel Xeon).", "anneals by molecular dynamics, and relaxations with a learned potential, and not DFT, 6 runs (131 to 144 atoms): 63 to 176 s each on one shared H100.", "r²SCAN+rVV10 single point, with a search for lower electronic states, 10 runs (126 to 144 atoms): 1,486 to 2,256 s each on 16 vCPUs (AMD EPYC, Intel Xeon).", "r²SCAN+rVV10 search for a saddle in the DFT code, with the learned potential PET-MAD choosing the steps, 2 runs (131 to 144 atoms): 453 to 457 s each on 16 vCPUs (AMD EPYC, Intel Xeon).", "rev-vdW-DF2 single point, with a search for lower electronic states, 10 runs (126 to 144 atoms): 515 to 1,096 s each on 16 vCPUs (AMD EPYC, Intel Xeon).", "optB88-vdW single point, with a search for lower electronic states, 10 runs (126 to 144 atoms): 631 to 1,305 s each on 16 vCPUs (AMD EPYC, Intel Xeon).", "rev-vdW-DF2 single point of a molecule in the DFT code, with a search for lower electronic states (5 atoms): 24 s on 8 vCPUs (AMD EPYC).", "optB88-vdW single point of a molecule in the DFT code, with a search for lower electronic states (5 atoms): 24 s on 8 vCPUs (AMD EPYC)."]}